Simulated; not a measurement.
{"formula": "NaLiS", "space_group": "Pnma", "property": "band gap", "method": {"name": "HSE06, without phonons or spin–orbit coupling, but for the values that name the coupling", "program": "dft", "known_error": "In our tests on crystals other than halides to which it gave 4 to 6 eV, HSE06 missed 14 measured band gaps by 0.4 eV on average, nearly always too narrow, and 28 edges of absorption by as much, either way."}, "values": {"band_gap_eV": 4.35, "gap_type": "direct", "valence_top_at": "Γ", "conduction_bottom_at": "Γ", "least_direct_gap_eV": 4.35, "band_gap_with_spin_orbit_eV": 4.34}, "structure": {"cell": {"a": 6.839, "b": 4.054, "c": 7.361}, "sites": [["Na", "4c", 0.014, 0.25, 0.1831], ["Li", "4c", 0.143, 0.25, 0.5719], ["S", "4c", 0.2799, 0.25, 0.8937]], "relaxed_in": "r²SCAN", "starting_structure": "a calculated one from the Open Quantum Materials Database"}, "ground_state": {"method": "r²SCAN", "program": "dft", "energy_above_hull_meV_per_atom": 0, "band_gap_eV": 4.03, "magnetic_order": "none"}, "notes_on_the_results": {"notes": ["The gap with spin–orbit coupling is HSE06's, less the 0.01 eV that the coupling takes from the gap in r²SCAN on this structure."]}, "run_times": {"this_property": ["HSE06 single point with band energies (12 atoms, 45 k-points, bands at 3 k-points): 11 s on 16 vCPUs (Intel Xeon).", "r²SCAN+SOC single point with band energies (12 atoms, 54 k-points, with a search for the band edges over many further k-points): 5 s on 16 vCPUs (Intel Xeon).", "Together these used 4.3 vCPU-minutes.", "Of these, the runs added for a study of the band edges with spin–orbit coupling (methods run: r²SCAN+SOC) used 80 vCPU-seconds.", "A calculation may also rest on runs that weren't added for it."]}}